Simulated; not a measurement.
{"formula": "PtIn3Ga3Ge2", "space_group": "P-62m", "property": "electric field gradients and quadrupole couplings", "method": {"name": "r²SCAN", "program": "dft", "known_error": "These runs use's own PAW data, which differ from the ground state's."}, "notes": ["The gradients are for atoms at rest. Vzz is the tensor's principal value of largest size. A coupling is the size of eQVzz/h, for the isotope's tabulated quadrupole moment Q (Stone, IAEA, INDC(NDS)-0833, 2021).", "Spin–orbit coupling is left out, which can move the gradients at and beside Pt and In. In our tests it moved some heavy elements' by next to nothing, and Bi's in Bi₂Se₃ by over half.", "We haven't compared a gradient at Pt with measurement, so the known error doesn't cover it."], "caution": "Some of these results are doubtful; see the notes after them.", "structure": {"cell": {"a": 7.117, "c": 4.09}, "sites": [["Pt", "1a", 0, 0, 0], ["In", "3f", 0.3917, 0, 0], ["Ga", "3g", 0.7562, 0, 0.5], ["Ge", "2d", "1/3", "2/3", 0.5]], "relaxed_in": "r²SCAN", "starting_structure": "a calculated one from the Alexandria database"}, "values": {"sites": {"Pt": {"Vzz_1e21_V_per_m2": 5.0, "asymmetry": 0.0, "Vzz_axis": "along c"}, "In": {"Vzz_1e21_V_per_m2": -9.41, "asymmetry": 0.34, "isotope": "115In", "quadrupole_coupling_size_MHz": 176, "highest_NQR_line_MHz": 29.0}, "Ga": {"Vzz_1e21_V_per_m2": -3.44, "asymmetry": 0.99, "isotope": "69Ga", "quadrupole_coupling_size_MHz": 14.2, "highest_NQR_line_MHz": 8.2}, "Ge": {"Vzz_1e21_V_per_m2": 1.27, "asymmetry": 0.0, "isotope": "73Ge", "quadrupole_coupling_size_MHz": 6.03, "highest_NQR_line_MHz": 1.01}}}, "ground_state": {"method": "r²SCAN", "program": "dft", "energy_above_hull_meV_per_atom": 123, "magnetic_order": "none"}, "notes_on_the_results": {"notes": ["By Löwdin's projections in the DFT code, Pt's d orbitals hold 8.98 electrons, and dxy + dx²−y² − (dxz + dyz)/2 − dz² is +0.05, with z along the axis of Vzz. These counts move charge from anions to cations, so they compare only between sites with like neighbours, and to about 0.03 electron. A positive imbalance makes Vzz more positive, but uneven p orbitals, which aren't counted, often outweigh it.", "The gradient at Pt is what is left of large parts that cancel.", "At In, Ga and Ge, a coarser mesh of k-points may change the gradient by up to a quarter, or by 0.04 × 10²¹ V/m² where it is small.", "Where the asymmetry is near 1, Vzz's sign and axis say little."]}, "run_times": {"this_property": ["r²SCAN single point with electric field gradients (9 atoms, 2,880 k-points): 2.1 min on 4 vCPUs (Intel Xeon).", "r²SCAN single point with electric field gradients on a coarser k-mesh as a check (9 atoms, 1,296 k-points): 73 s on 4 vCPUs (Intel Xeon).", "r²SCAN single point (9 atoms, 588 k-points): 20 s on 4 vCPUs (AMD EPYC).", "Together these used 15 vCPU-minutes."]}}